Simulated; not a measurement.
{"formula": "MnFe2Rh3", "space_group": "P4/mmm", "property": "optical response and colour of a metal", "method": {"name": "r²SCAN", "program": "dft", "known_error": "In our tests on 21 metals, its reflectance near 633 nm missed the measured one by 4 percentage points in the median, but by 19 to 28 in copper, TiN and AuAl₂, and in an earlier test by 38 in VN."}, "notes": ["The spectrum is that of independent particles, without local fields or spin–orbit coupling. The free electrons' damping isn't calculated, but taken as 0.1 eV. The transitions between bands are smeared by 0.1 eV, and their lifetimes, which would smooth peaks and dips, are left out.", "A reflectance is a flat surface's at normal incidence, and the colour is that of its mirror reflection in daylight. They and ε are means over polarisations. The film is free-standing and has that mean ε, and the sunlight is AM1.5G. The sphere is far smaller than the wavelength, and a value for a range is a mean over photon energy. The dip is the lowest clear local minimum from 390 to 750 nm, and its place is only rough.", "These are the figures of the magnetic order that is given, and can change much with that order. The plasma energy and colour can be far off if the moments are false.", "The lowest plasmon is taken as the first energy at which ε₁ rises through zero with an ε₂ under 2, or under 5 if that zero is sharp.", "The remaining notes are on the crystal's structure and ground state.", "r²SCAN can give a metal moments that are too large, or that the real one lacks, and can choose the wrong order."], "caution": "The crystal's structure or ground state is in some doubt; see the notes after the results.", "structure": {"cell": {"a": 3.01, "c": 9.094}, "sites": [["Mn", "1a", 0, 0, 0], ["Fe", "2g", 0, 0, 0.333], ["Rh", "1d", 0.5, 0.5, 0.5], ["Rh", "2h", 0.5, 0.5, 0.1762]], "relaxed_in": "r²SCAN", "starting_structure": "a guess, made by putting other elements into another crystal's structure, and relaxing or resizing it with learned potentials"}, "values": {"unscreened_plasma_energy_of_free_electrons_eV": 4.76, "least_unscreened_plasma_energy_over_polarisations_eV": 4.55, "polarisation_of_plasmon_and_onset": "none, as they are those of the mean ε", "lowest_plasmon_eV": null, "interband_onset_eV": null, "reflectance_percent": {"450 nm": 57, "550 nm": 60, "633 nm": 59, "650 nm": 59}, "permittivity_at_633_nm": {"ε1": 8.2, "ε2": 34}, "dip_in_reflectance": {"wavelength_nm": 420, "reflectance_percent": 57}, "interband_ε2": {"0.5 eV": 7.2, "0.75 eV": 12, "1 eV": 24, "1.25 eV": 26, "1.5 eV": 27, "2 eV": 34, "3 eV": 21, "5 eV": 7.5}, "colour_CIELAB": {"L*": 82, "a*": -2, "b*": 2, "C*": 3}, "sunlight_absorbed_by_an_opaque_piece_percent": 42, "daylight_through_a_10_nm_film_percent": 13, "width_of_hyperbolic_range_eV": 0.0, "absorption_of_a_small_sphere_in_water_um2_per_um3": {"400 to 700 nm": 9.9, "700 to 1350 nm": 3.6}, "mean_interband_ε2_from_800_to_2500_nm": 20}, "ground_state": {"method": "r²SCAN", "program": "dft", "energy_above_hull_meV_per_atom": 0, "magnetic_order": "ferromagnetic"}, "notes_on_the_results": {"notes": ["The free electrons' plasma energy is 4.76 eV (4.9 across c and 4.5 along c). The mean ε₁ first rises through zero at 0.75 eV, but with an ε₂ of 17 that is too damped to count as a plasmon. The mean ε has no plasmon up to 24 eV.", "Up to 8 eV, the mean ε₂ of the transitions between bands has a local peak of 34 at 2.0 eV. It is already over 1 at 0.3 eV, the lowest energy that is looked at, so no onset is given.", "The absorption of a small sphere of it in water has no strong, clear peak between 0.5 and 5 eV, but rises to 66 μm² per μm³ by 5 eV. The sphere's plasmon needs ε₁ near −3.5 and a small ε₂.", "From 2.16 eV to 2.36 eV, ε₁ is negative for one polarisation and positive for another. But to count as hyperbolic it has to be larger in size than ε₂ in both, and no such range is 0.05 eV wide. Within that stretch it comes nearest at 2.25 eV, where ε is 3.7 + 30i across c and −4.2 + 34i along c.", "The remaining notes are on the crystal's structure and ground state.", "The ground state leaves out spin–orbit coupling, which is strong on Rh, and can change or remove the moments, and with them the order and any gap."]}, "run_times": {"this_property": ["r²SCAN single point with independent-particle optics (6 atoms, 1,024 k-points, 114 bands, k·p interpolation between the k-points, spin-polarised): 3.4 min on 4 vCPUs (AMD EPYC)."]}}